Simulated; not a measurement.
{"formula": "MnPt3O6", "space_group": "Cmmm", "property": "band gap and magnetic moments under pressure", "method": {"name": "r²SCAN+U (U = 1.7 eV on Mn), from cells of slightly less and more volume with the shape and atoms relaxed, at 0 K", "program": "dft", "known_error": "In our tests of r²SCAN on nine mostly stiff crystals without moments, the gap's dE/d ln V was on average 1.0 eV from the measured one and its dE/dP 7 meV per GPa, though a soft crystal's error per GPa can be many times that, and those tests say nothing of a magnet's slopes."}, "notes": ["The slopes leave out spin–orbit coupling, which can change them.", "The remaining notes are on the crystal's structure and ground state.", "In our tests on oxides of divalent Mn or Ni, the gap in r²SCAN with a U was mostly too narrow, by up to 1.8 eV.", "r²SCAN+U can choose the wrong magnetic order, or give one to a crystal that really has none."], "values": {"gap_slope_with_pressure_meV_per_GPa": 12.8, "gap_slope_with_log_volume_eV": -2.77, "least_direct_gap_slope_with_log_volume_eV": -2.77, "log_moment_slope_with_log_volume": 0.09, "hydrostatic_bulk_modulus_GPa": 216}, "structure": {"cell": {"a": 7.153, "b": 10.042, "c": 3.185}, "sites": [["Mn", "2a", 0, 0, 0], ["Pt", "2b", 0.5, 0, 0], ["Pt", "4f", 0.25, 0.25, 0.5], ["O", "4j", 0, 0.1534, 0.5], ["O", "8p", 0.2102, 0.372, 0]], "relaxed_in": "r²SCAN+U (U = 1.7 eV on Mn)", "starting_structure": "a calculated one from the Materials Project"}, "ground_state": {"method": "r²SCAN+U", "program": "dft", "energy_above_hull_meV_per_atom": 0, "band_gap_eV": 0.49, "band_gap_with_spin_orbit_eV": 0.45, "magnetic_order": "antiferromagnetic"}, "notes_on_the_results": {"notes": ["With 2% less and more volume (steps of 0.02 in ln V), and the shape and atoms relaxed, in the same magnetic order, the pressure changes by +4.53 and −4.13 GPa, which is a bulk modulus of 216 GPa. Each 1% of volume changes a by 0.32%, b by 0.29% and c by 0.39%.", "The r²SCAN+U gap changes by +56 meV when squeezed and by −55 meV when stretched, so dE/d ln V is −2.77 eV and dE/dP is 12.8 meV per GPa.", "The gap stays direct, so the least direct gap has nearly the same slope.", "The integral of the spin density's size, which is 0.49 μB per atom, changes by −0.18% when squeezed and by +0.18% when stretched, so d ln m/d ln V is 0.09."]}, "run_times": {"this_property": ["r²SCAN+U relaxation in a fixed cell, 6 runs (20 atoms, 192 k-points, spin-polarised): from 19 s (1 step) to 35 s (4 steps) on 16 vCPUs (AMD EPYC), summing to 2.8 min.", "r²SCAN+U single point with band energies, 3 runs (20 atoms, 192 k-points, bands at 48 k-points, spin-polarised): 18 to 25 s each on 16 vCPUs (AMD EPYC), summing to 65 s.", "Together these used 61 vCPU-minutes."]}}